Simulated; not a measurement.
{"subject": "Diffusion of Nb along the Σ13 (510)[001] symmetric tilt boundary of Mo (bcc)", "series": ["Solutes and the host's own atoms diffusing along the Σ13 (510)[001] symmetric tilt boundary of Mo (bcc), in which the moving element changes", "Diffusion of Nb along grain boundaries of Mo (bcc), in which the boundary changes", "Diffusion of Nb along the Σ13 (510)[001] symmetric tilt boundary of metals, in which the host changes"], "method": "Plane-wave PAW r²SCAN, at a cutoff of 450 eV, with no spin–orbit coupling, zero-point energy, tunnelling or entropy. The periodic cell has 126 sites and one defect, 9.3 Å from its images. Its size is fixed, as are the atoms at its second boundary, 13.2 Å away. The perfect crystal's cell has 128 sites, and meshes that are about as dense. A learned potential proposed the defect's forms and the hops between them, some of several atoms at once, within about 4.5 Å of the boundary. An optimiser of ours then relaxed on r²SCAN's forces the forms that might be lowest, and the forms and saddles of the lowest routes, aiming at 0.03 eV/Å, on 6 k-points and with a Gaussian smearing of 0.25 eV. Those runs had no spin. It passed by those of the host's hops that the potential, corrected by the case's DFT results, put about 0.3 eV or more under their route's top. For some lesser hop it found only a path that stays under the route's top, and no saddle. Hops in which atoms pass from site to site in a ring round the cell were left out. Each relaxed hop was traced from end to end, in steps that move no atom by more than about 1 Å, so a short one may have no points but its ends and its top. No frequencies were calculated. Each energy is a single point on 30 k-points, with a search for lower electronic states, extrapolated from a smearing of 0.15 eV. There the program solves a few k-points and interpolates to the rest, and the search's trials take a coarser mesh. The other methods are such single points on r²SCAN's deciding structures, on 30 k-points, scaled to their own volume of Mo: PBEsol (300 eV, lengths × 0.9932) and RPBE (300 eV, lengths × 1.008). Lengths, charges and moments are r²SCAN's. A route is a chain of hops that carries Nb on without end, at least partly along the named direction, and its migration barrier is its highest point over that defect's lowest form. A guest and its vacancy or extra atom travel together, within about half the cell's width, so routes on which they part are left out. Each activation energy counts from the lowest state in its own cell, so where the boundary binds the mover it can have a higher one than the crystal and still carry more. An activation energy adds the cost of forming that defect from the lowest state of Nb in the same cell, with the host's atoms taken from or given to the perfect crystal.", "known_errors": "In random cases without a gap, a second search, twice as hard and on another potential, changed the easiest direction's value by 0.03 eV on average (2% of the mean value), and by over 0.1 eV in 4 of 32, and the other direction's by 0.02 eV on average (1% of the mean value), and by over 0.1 eV in 3 of 32. In tests, mostly of metals' grain boundaries, a new search in a cell of about twice the area changed the easiest direction's value by 0.15 eV on average (8% of the mean value), and by over 0.1 eV in 7 of 12, and the other direction's by 0.13 eV on average (6% of the mean value), and by over 0.1 eV in 3 of 11. One ordered boundary or interface at 0 K isn't a real one, which is more disordered and has many routes.", "lab_check": "This sort missed its lab check, of activation energies in metals. Differences between guests in one metal were off by 0.41 eV, or 148% of their measured size. Differences between metals' self-diffusion were off by 0.50 eV, or 54% of their measured size. Most guests' measurements are of the triple product, which includes segregation, and were compared with the route's top over the guest in the perfect crystal. The median of three of our higher-energy boundaries stood for a polycrystal. Each was taken in its easiest direction, though a real polycrystal needs the harder ones too.", "clean_boundary": {"method": "r²SCAN", "crystal": "bcc", "sigma": 13, "disorientation_deg": 22.62, "energy_J_m2": 1.951, "excess_volume_A": 0.21, "work_of_separation_J_m2": 4.9, "roomiest_hole_radius_A": 2.31, "roomiest_hole_radius_in_the_bulk_A": 1.76, "repeat_in_coincidence_cells": 1, "found_by": "A search of 3,068 trials on interatomic potentials, ranked by the learned PET-MAD, varied the grains' slide, the boundary's number of atoms and its repeat, at the crystal's composition. r²SCAN relaxed the lowest candidates, and this is the lowest of those that ended soundly, or the simplest that ties with it."}, "doubts": ["Some of these results are doubtful; see the notes after them."], "in_the_perfect_crystal": [{"defect": "Nb on a site", "searched": {"PET-MAD": {"starts": 5, "forms": 1}, "r²SCAN": {"forms": 1}}, "forms": [{"form": "A", "Nb": {"neighbours_A": {"Mo": [2.75, 2.75, 2.75, 2.75, 2.75, 2.75, 2.75, 2.75, 3.16, 3.16, 3.16, 3.16, 3.16, 3.16]}, "next_atom_beyond_those_A": 4.46, "Voronoi_volume_A3": 15.9, "from_the_nearest_Mo_site_A": 0.0, "Bader_charge_e": 0.69}, "over_the_lowest_form_eV": {"r²SCAN": 0.0}}], "lowest_form_over_the_lowest_state_of_Nb_here_eV": {"r²SCAN": 0.0, "PBEsol": 0.0, "RPBE": 0.0}}, {"defect": "Nb in place of Mo, with one Mo vacancy", "searched": {"PET-MAD": {"starts": 25, "forms": 5, "paths": 16}, "r²SCAN": {"forms": 5, "paths": 3, "further_tops_looked_at": 1}}, "forms": [{"form": "A", "Nb": {"neighbours_A": {"Mo": [2.74, 2.74, 2.74, 2.74, 2.75, 2.75, 2.75, 2.75, 3.16, 3.16, 3.16, 3.16, 3.19, 3.19]}, "next_atom_beyond_those_A": 4.46, "Voronoi_volume_A3": 15.9, "from_the_nearest_Mo_site_A": 0.0, "Bader_charge_e": 0.67}, "emptiest_Mo_site_before_it_was_emptied": {"neighbours_A": {"Mo": [2.73, 2.73, 2.73, 2.73, 2.73, 2.73, 2.73, 2.73, 3.15, 3.15, 3.15, 3.15, 3.15, 3.15]}, "next_atom_beyond_those_A": 4.46, "Voronoi_volume_A3": 15.6}, "nearest_atom_to_that_site_now_A": 2.71, "Nb_to_that_A": 6.3, "over_the_lowest_form_eV": {"r²SCAN": 0.0}}, {"form": "B", "Nb": {"neighbours_A": {"Mo": [2.74, 2.75, 2.75, 2.75, 2.75, 2.75, 2.75, 2.77, 3.16, 3.16, 3.16, 3.16, 3.16, 3.17]}, "next_atom_beyond_those_A": 4.46, "Voronoi_volume_A3": 16.0, "from_the_nearest_Mo_site_A": 0.0, "Bader_charge_e": 0.69}, "emptiest_Mo_site_before_it_was_emptied": {"neighbours_A": {"Mo": [2.73, 2.73, 2.73, 2.73, 2.73, 2.73, 2.73, 2.73, 3.15, 3.15, 3.15, 3.15, 3.15, 3.15]}, "next_atom_beyond_those_A": 4.46, "Voronoi_volume_A3": 15.6}, "nearest_atom_to_that_site_now_A": 2.7, "Nb_to_that_A": 5.22, "over_the_lowest_form_eV": {"r²SCAN": 0.01}}, {"form": "C", "Nb": {"neighbours_A": {"Mo": [2.75, 2.75, 2.75, 2.75, 2.75, 2.75, 2.75, 2.75, 3.15, 3.15, 3.15, 3.15, 3.17, 3.17]}, "next_atom_beyond_those_A": 4.45, "Voronoi_volume_A3": 15.9, "from_the_nearest_Mo_site_A": 0.01, "Bader_charge_e": 0.69}, "emptiest_Mo_site_before_it_was_emptied": {"neighbours_A": {"Mo": [2.73, 2.73, 2.73, 2.73, 2.73, 2.73, 2.73, 2.73, 3.15, 3.15, 3.15, 3.15, 3.15, 3.15]}, "next_atom_beyond_those_A": 4.46, "Voronoi_volume_A3": 15.6}, "nearest_atom_to_that_site_now_A": 2.7, "Nb_to_that_A": 4.44, "over_the_lowest_form_eV": {"r²SCAN": 0.02}}, {"form": "D", "Nb": {"neighbours_A": {"Mo": [2.72, 2.72, 2.72, 2.76, 2.77, 2.77, 2.82, 3.11, 3.11, 3.11, 3.2, 3.2, 3.2]}, "next_atom_beyond_those_A": 4.36, "Voronoi_volume_A3": 17.7, "from_the_nearest_Mo_site_A": 0.09, "Bader_charge_e": 0.72}, "emptiest_Mo_site_before_it_was_emptied": {"neighbours_A": {"Mo": [2.73, 2.73, 2.73, 2.73, 2.73, 2.73, 2.73, 2.73, 3.15, 3.15, 3.15, 3.15, 3.15, 3.15]}, "next_atom_beyond_those_A": 4.46, "Voronoi_volume_A3": 15.6}, "nearest_atom_to_that_site_now_A": 2.64, "Nb_to_that_A": 2.64, "over_the_lowest_form_eV": {"r²SCAN": 0.03}}], "lowest_form_over_the_lowest_state_of_Nb_here_eV": {"r²SCAN": 3.05, "PBEsol": 2.96, "RPBE": 2.75}, "main_hops": [{"hop": 1, "between_forms": ["D", "D"], "atoms_that_move_A": [["Nb", 2.55]], "Nb_at_the_top": {"neighbours_A": {"Mo": [2.69, 2.69, 2.69, 2.7, 2.7, 2.7]}, "next_atom_beyond_those_A": 3.38, "Voronoi_volume_A3": 19.8, "Bader_charge_e": 0.71}, "top_over_its_two_ends_eV": {"r²SCAN": [1.14, 1.14]}, "top_over_the_lowest_form_eV": {"r²SCAN": 1.17}}, {"hop": 2, "between_forms": ["D", "C"], "atoms_that_move_A": [["Mo", 2.68]], "Mo_at_the_top": {"neighbours_A": {"Mo": [2.65, 2.66, 2.66, 2.7, 2.71, 2.71]}, "next_atom_beyond_those_A": 3.19, "Voronoi_volume_A3": 19.3, "Bader_charge_e": 0.1}, "top_over_its_two_ends_eV": {"r²SCAN": [1.36, 1.37]}, "top_over_the_lowest_form_eV": {"r²SCAN": 1.39}}], "lowest_route_in_any_direction": {"hops_in_a_repeat": 7, "repeat_A": 2.74, "highest_hop": 2, "migration_barrier_eV": {"r²SCAN": 1.39, "PBEsol": 1.29, "RPBE": 1.23}}}, {"defect": "Nb as an interstitial, or on a site beside an interstitial Mo atom", "not_calculated": "The learned potential put this defect's forms, and any routes that it found, over 1 eV above another's."}], "at_the_boundary": [{"defect": "Nb on a site", "searched": {"PET-MAD": {"starts": 24, "forms": 8}, "r²SCAN": {"forms": 1}}, "forms": [{"form": "A", "Nb": {"height_A": 0.0, "neighbours_A": {"Mo": [2.93, 2.93, 2.93, 2.93, 2.97, 2.97, 2.98, 2.98, 3.16, 3.16, 3.2, 3.24, 3.24, 3.52, 3.52]}, "next_atom_beyond_those_A": 4.5, "Voronoi_volume_A3": 19.4, "from_the_nearest_Mo_site_A": 0.06, "Bader_charge_e": 0.78}, "over_the_lowest_form_eV": {"r²SCAN": 0.0}}], "lowest_form_over_the_lowest_state_of_Nb_here_eV": {"r²SCAN": 0.0, "PBEsol": 0.0, "RPBE": 0.0}}, {"defect": "Nb in place of Mo, with one Mo vacancy", "searched": {"PET-MAD": {"starts": 168, "forms": 152, "paths": 323}, "r²SCAN": {"forms": 23, "paths": 14, "further_tops_looked_at": 12}}, "forms": [{"form": "A", "Nb": {"height_A": 0.0, "neighbours_A": {"Mo": [2.91, 2.92, 2.93, 2.94, 2.94, 2.94, 2.96, 2.97, 3.16, 3.17, 3.21, 3.23, 3.27, 3.47, 3.49]}, "next_atom_beyond_those_A": 4.33, "Voronoi_volume_A3": 19.2, "from_the_nearest_Mo_site_A": 0.05, "Bader_charge_e": 0.78}, "emptiest_Mo_site_before_it_was_emptied": {"height_A": 1.27, "neighbours_A": {"Mo": [2.54, 2.6, 2.6, 2.67, 2.67, 2.73, 2.73, 2.96, 3.15, 3.15, 3.22, 3.3]}, "next_atom_beyond_those_A": 4.05, "Voronoi_volume_A3": 16.1}, "nearest_atom_to_that_site_now_A": 2.15, "Nb_to_that_A": 4.53, "over_the_lowest_form_eV": {"r²SCAN": 0.0}}, {"form": "B", "Nb": {"height_A": 0.73, "neighbours_A": {"Mo": [2.7, 2.7, 2.7, 2.7]}, "next_atom_beyond_those_A": 3.04, "Voronoi_volume_A3": 20.2, "from_the_nearest_Mo_site_A": 0.57, "Bader_charge_e": 0.7}, "emptiest_Mo_site_before_it_was_emptied": {"height_A": 1.27, "neighbours_A": {"Mo": [2.54, 2.6, 2.6, 2.67, 2.67, 2.73, 2.73, 2.96, 3.15, 3.15, 3.22, 3.3]}, "next_atom_beyond_those_A": 4.05, "Voronoi_volume_A3": 16.1}, "nearest_atom_to_that_site_now_A": 2.01, "Nb_to_that_A": 2.01, "over_the_lowest_form_eV": {"r²SCAN": 0.1}}, {"form": "C", "Nb": {"height_A": 1.93, "neighbours_A": {"Mo": [2.6, 2.81, 2.85, 2.9, 2.91, 2.91, 2.98, 3.03, 3.13, 3.21, 3.26]}, "next_atom_beyond_those_A": 3.41, "Voronoi_volume_A3": 19.4, "from_the_nearest_Mo_site_A": 0.31, "Bader_charge_e": 0.71}, "emptiest_Mo_site_before_it_was_emptied": {"height_A": 1.27, "neighbours_A": {"Mo": [2.54, 2.6, 2.6, 2.67, 2.67, 2.73, 2.73, 2.96, 3.15, 3.15, 3.22, 3.3]}, "next_atom_beyond_those_A": 4.05, "Voronoi_volume_A3": 16.1}, "nearest_atom_to_that_site_now_A": 2.19, "Nb_to_that_A": 2.37, "over_the_lowest_form_eV": {"r²SCAN": 0.27}}, {"form": "D", "Nb": {"height_A": 1.17, "neighbours_A": {"Mo": [2.52, 2.62, 2.62, 2.74, 2.76, 2.76, 2.8, 2.99, 3.13, 3.19, 3.19, 3.28]}, "next_atom_beyond_those_A": 3.94, "Voronoi_volume_A3": 16.6, "from_the_nearest_Mo_site_A": 0.15, "Bader_charge_e": 0.56}, "emptiest_Mo_site_before_it_was_emptied": {"height_A": 1.27, "neighbours_A": {"Mo": [2.54, 2.6, 2.6, 2.67, 2.67, 2.73, 2.73, 2.96, 3.15, 3.15, 3.22, 3.3]}, "next_atom_beyond_those_A": 4.05, "Voronoi_volume_A3": 16.1}, "nearest_atom_to_that_site_now_A": 2.17, "Nb_to_that_A": 4.01, "over_the_lowest_form_eV": {"r²SCAN": 0.74}}, {"form": "E", "Nb": {"height_A": 1.19, "neighbours_A": {"Mo": [2.52, 2.61, 2.61, 2.74, 2.75, 2.76, 2.76, 2.97, 3.19, 3.24, 3.29]}, "next_atom_beyond_those_A": 3.78, "Voronoi_volume_A3": 16.8, "from_the_nearest_Mo_site_A": 0.11, "Bader_charge_e": 0.47}, "emptiest_Mo_site_before_it_was_emptied": {"height_A": 1.27, "neighbours_A": {"Mo": [2.54, 2.6, 2.6, 2.67, 2.67, 2.73, 2.73, 2.96, 3.15, 3.15, 3.22, 3.3]}, "next_atom_beyond_those_A": 4.05, "Voronoi_volume_A3": 16.1}, "nearest_atom_to_that_site_now_A": 2.16, "Nb_to_that_A": 3.16, "over_the_lowest_form_eV": {"r²SCAN": 0.78}}, {"form": "F", "Nb": {"height_A": 1.57, "neighbours_A": {"Mo": [2.7, 2.71, 2.71, 2.72, 2.89, 2.91, 2.91, 2.91, 3.15, 3.16, 3.21, 3.23, 3.35]}, "next_atom_beyond_those_A": 4.3, "Voronoi_volume_A3": 17.7, "from_the_nearest_Mo_site_A": 0.12, "Bader_charge_e": 0.63}, "emptiest_Mo_site_before_it_was_emptied": {"height_A": 2.19, "neighbours_A": {"Mo": [2.6, 2.6, 2.69, 2.69, 2.84, 2.84, 2.95, 2.95, 3.04, 3.15, 3.15, 3.19, 3.26]}, "next_atom_beyond_those_A": 4.23, "Voronoi_volume_A3": 16.5}, "nearest_atom_to_that_site_now_A": 2.28, "Nb_to_that_A": 2.93, "over_the_lowest_form_eV": {"r²SCAN": 1.58}}, {"form": "G", "Nb": {"height_A": 1.61, "neighbours_A": {"Mo": [2.65, 2.65, 2.72, 2.73, 2.84, 2.84, 2.9, 2.9, 2.99, 3.16, 3.16, 3.21, 3.21, 3.25]}, "next_atom_beyond_those_A": 4.32, "Voronoi_volume_A3": 16.3, "from_the_nearest_Mo_site_A": 0.03, "Bader_charge_e": 0.69}, "emptiest_Mo_site_before_it_was_emptied": {"height_A": 2.98, "neighbours_A": {"Mo": [2.67, 2.67, 2.67, 2.67, 2.73, 2.73, 2.81, 2.81, 3.02, 3.08, 3.12, 3.15, 3.15, 3.26]}, "next_atom_beyond_those_A": 4.37, "Voronoi_volume_A3": 15.4}, "nearest_atom_to_that_site_now_A": 2.51, "Nb_to_that_A": 5.28, "over_the_lowest_form_eV": {"r²SCAN": 1.88}}, {"form": "H", "Nb": {"height_A": 2.08, "neighbours_A": {"Mo": [2.68, 2.69, 2.7, 2.71, 2.93, 2.94, 2.94, 2.95, 3.15, 3.15, 3.27, 3.35]}, "next_atom_beyond_those_A": 4.16, "Voronoi_volume_A3": 18.2, "from_the_nearest_Mo_site_A": 0.15, "Bader_charge_e": 0.55}, "emptiest_Mo_site_before_it_was_emptied": {"height_A": 1.61, "neighbours_A": {"Mo": [2.63, 2.63, 2.71, 2.71, 2.81, 2.81, 2.87, 2.87, 3.04, 3.15, 3.15, 3.2, 3.21, 3.22]}, "next_atom_beyond_those_A": 4.3, "Voronoi_volume_A3": 16.0}, "nearest_atom_to_that_site_now_A": 2.53, "Nb_to_that_A": 2.92, "over_the_lowest_form_eV": {"r²SCAN": 2.17}}, {"form": "I", "Nb": {"height_A": 1.61, "neighbours_A": {"Mo": [2.62, 2.66, 2.71, 2.72, 2.85, 2.88, 2.94, 3.01, 3.01, 3.18, 3.21, 3.22, 3.25]}, "next_atom_beyond_those_A": 4.25, "Voronoi_volume_A3": 16.9, "from_the_nearest_Mo_site_A": 0.04, "Bader_charge_e": 0.6}, "emptiest_Mo_site_before_it_was_emptied": {"height_A": 1.61, "neighbours_A": {"Mo": [2.63, 2.63, 2.71, 2.71, 2.81, 2.81, 2.87, 2.87, 3.04, 3.15, 3.15, 3.2, 3.21, 3.22]}, "next_atom_beyond_those_A": 4.3, "Voronoi_volume_A3": 16.0}, "nearest_atom_to_that_site_now_A": 2.54, "Nb_to_that_A": 3.14, "over_the_lowest_form_eV": {"r²SCAN": 2.24}}], "lowest_form_over_the_lowest_state_of_Nb_here_eV": {"r²SCAN": 1.25, "PBEsol": 1.27, "RPBE": 1.16}, "main_hops": [{"hop": 1, "between_forms": ["E", "C"], "atoms_that_move_A": [["Mo", 2.69], ["Nb", 2.35]], "Nb_at_the_top": {"height_A": 1.33, "neighbours_A": {"Mo": [2.56, 2.57, 2.76, 2.79, 2.82, 2.84, 2.87, 2.94, 3.14]}, "next_atom_beyond_those_A": 3.27, "Voronoi_volume_A3": 18.1, "Bader_charge_e": 0.55}, "top_over_its_two_ends_eV": {"r²SCAN": [0.97, 1.49]}, "top_over_the_lowest_form_eV": {"r²SCAN": 1.75}}, {"hop": 2, "between_forms": ["C", "one that isn't listed"], "atoms_that_move_A": [["Mo", 2.26]], "Mo_at_the_top": {"height_A": 0.77, "neighbours_A": {"Mo": [2.42, 2.44, 2.67, 2.8, 2.84, 2.9], "Nb": [2.94]}, "next_atom_beyond_those_A": 3.12, "Voronoi_volume_A3": 18.0, "Bader_charge_e": -0.01}, "top_over_the_lowest_form_eV": {"r²SCAN": 1.79}}, {"hop": 3, "between_forms": ["B", "D"], "atoms_that_move_A": [["Mo", 2.52], ["Mo", 2.46]], "Mo_at_the_top": {"height_A": 1.48, "neighbours_A": {"Mo": [2.53, 2.7, 2.71, 2.74, 2.9, 2.95, 3.17], "Nb": [2.59]}, "next_atom_beyond_those_A": 3.24, "Voronoi_volume_A3": 19.1, "Bader_charge_e": -0.09}, "top_over_its_two_ends_eV": {"r²SCAN": [1.7, 1.07]}, "top_over_the_lowest_form_eV": {"r²SCAN": 1.8}}, {"hop": 4, "between_forms": ["F", "H"], "atoms_that_move_A": [["Nb", 2.82]], "Nb_at_the_top": {"height_A": 1.58, "neighbours_A": {"Mo": [2.64, 2.64, 2.64, 2.65]}, "next_atom_beyond_those_A": 3.2, "Voronoi_volume_A3": 21.2, "Bader_charge_e": 0.63}, "top_over_its_two_ends_eV": {"r²SCAN": [1.35, 0.76]}, "top_over_the_lowest_form_eV": {"r²SCAN": 2.93}}, {"hop": 5, "between_forms": ["I", "one that isn't listed"], "atoms_that_move_A": [["Mo", 2.87]], "Mo_at_the_top": {"height_A": 1.59, "neighbours_A": {"Mo": [2.57, 2.58, 2.6, 2.61, 2.86]}, "next_atom_beyond_those_A": 3.25, "Voronoi_volume_A3": 20.1, "Bader_charge_e": 0.02}, "top_over_the_lowest_form_eV": {"r²SCAN": 3.33}}, {"hop": 6, "between_forms": ["one that isn't listed", "one that isn't listed"], "atoms_that_move_A": [["Mo", 2.67]], "Mo_at_the_top": {"height_A": 2.61, "neighbours_A": {"Mo": [2.55, 2.56, 2.72, 2.76, 2.81, 3.03, 3.03, 3.22, 3.28, 3.32]}, "next_atom_beyond_those_A": 3.69, "Voronoi_volume_A3": 19.6, "Bader_charge_e": 0.12}, "top_over_the_lowest_form_eV": {"r²SCAN": 3.37}}, {"hop": 7, "between_forms": ["I", "G"], "atoms_that_move_A": [["Mo", 2.79]], "Mo_at_the_top": {"height_A": 2.48, "neighbours_A": {"Mo": [2.57, 2.58, 2.65, 2.7, 2.7, 2.79]}, "next_atom_beyond_those_A": 3.17, "Voronoi_volume_A3": 18.9, "Bader_charge_e": 0.08}, "top_over_its_two_ends_eV": {"r²SCAN": [1.15, 1.51]}, "top_over_the_lowest_form_eV": {"r²SCAN": 3.39}}], "lowest_route_along_[001]": {"hops_in_a_repeat": 8, "repeat_A": {"[001]": 3.15, "[1-50]": 0.0}, "highest_hop": 3, "migration_barrier_eV": {"r²SCAN": 1.8, "PBEsol": 1.74, "RPBE": 1.67}}, "lowest_route_along_[1-50]": {"hops_in_a_repeat": 20, "repeat_A": {"[001]": 1.57, "[1-50]": 8.03}, "highest_hop": 7, "migration_barrier_eV": {"r²SCAN": 3.39, "PBEsol": 3.25, "RPBE": 3.07}}}, {"defect": "Nb as an interstitial, or on a site beside an interstitial Mo atom", "searched": {"PET-MAD": {"starts": 177, "forms": 57, "paths": 918}, "r²SCAN": {"forms": 20, "paths": 8, "further_tops_looked_at": 19}}, "forms": [{"form": "A", "Nb": {"height_A": 1.6, "neighbours_A": {"Mo": [2.68, 2.72, 2.75, 2.78, 2.92, 2.93, 3.05, 3.17, 3.2, 3.2, 3.25, 3.25, 3.26, 3.29, 3.35]}, "next_atom_beyond_those_A": 4.26, "Voronoi_volume_A3": 18.0, "from_the_nearest_Mo_site_A": 0.16, "Bader_charge_e": 0.76}, "Mo_atom_farthest_off_a_site": {"height_A": 0.08, "neighbours_A": {"Mo": [2.46, 2.46, 2.5, 2.5, 2.72, 2.8, 2.81, 2.82]}, "next_atom_beyond_those_A": 3.25, "Voronoi_volume_A3": 15.2, "from_the_nearest_Mo_site_A": 1.96}, "Nb_to_that_A": 3.25, "host_atoms_well_off_their_sites": 1, "over_the_lowest_form_eV": {"r²SCAN": 0.0}}, {"form": "B", "Nb": {"height_A": 0.02, "neighbours_A": {"Mo": [2.53, 2.66, 2.8, 2.81, 2.84, 2.86]}, "next_atom_beyond_those_A": 3.18, "Voronoi_volume_A3": 18.4, "from_the_nearest_Mo_site_A": 0.52, "Bader_charge_e": 0.68}, "Mo_atom_farthest_off_a_site": {"height_A": 0.1, "neighbours_A": {"Mo": [2.45, 2.48, 2.51, 2.66, 2.78, 2.82, 2.82], "Nb": [2.53]}, "next_atom_beyond_those_A": 3.38, "Voronoi_volume_A3": 15.3, "from_the_nearest_Mo_site_A": 1.93}, "Nb_to_that_A": 2.53, "host_atoms_well_off_their_sites": 1, "over_the_lowest_form_eV": {"r²SCAN": 0.11}}, {"form": "C", "Nb": {"height_A": 0.16, "neighbours_A": {"Mo": [2.62, 2.78, 2.85, 2.9, 2.96, 2.97, 3.09, 3.09, 3.14, 3.19, 3.27]}, "next_atom_beyond_those_A": 3.42, "Voronoi_volume_A3": 19.0, "from_the_nearest_Mo_site_A": 0.19, "Bader_charge_e": 0.75}, "Mo_atom_farthest_off_a_site": {"height_A": 0.23, "neighbours_A": {"Mo": [2.44, 2.45, 2.51, 2.54, 2.65, 2.75, 2.75], "Nb": [2.62]}, "next_atom_beyond_those_A": 3.14, "Voronoi_volume_A3": 14.5, "from_the_nearest_Mo_site_A": 2.05}, "Nb_to_that_A": 2.62, "host_atoms_well_off_their_sites": 1, "over_the_lowest_form_eV": {"r²SCAN": 0.23}}, {"form": "D", "Nb": {"height_A": 1.68, "neighbours_A": {"Mo": [2.67, 2.7, 2.72, 2.77, 2.79, 2.81, 2.82, 3.0, 3.09, 3.1, 3.19, 3.19, 3.2, 3.38]}, "next_atom_beyond_those_A": 4.35, "Voronoi_volume_A3": 16.5, "from_the_nearest_Mo_site_A": 0.08, "Bader_charge_e": 0.67}, "Mo_atom_farthest_off_a_site": {"height_A": 0.01, "neighbours_A": {"Mo": [2.46, 2.46, 2.47, 2.47, 2.79, 2.8, 2.82, 2.83]}, "next_atom_beyond_those_A": 3.31, "Voronoi_volume_A3": 15.1, "from_the_nearest_Mo_site_A": 1.97}, "Nb_to_that_A": 4.69, "host_atoms_well_off_their_sites": 1, "over_the_lowest_form_eV": {"r²SCAN": 0.28}}, {"form": "E", "Nb": {"height_A": 0.1, "neighbours_A": {"Mo": [2.48, 2.49, 2.53, 2.53, 2.77, 2.84, 2.87, 2.87]}, "next_atom_beyond_those_A": 3.26, "Voronoi_volume_A3": 15.8, "from_the_nearest_Mo_site_A": 1.92, "Bader_charge_e": 0.3}, "over_the_lowest_form_eV": {"r²SCAN": 0.74}}, {"form": "F", "Nb": {"height_A": 0.09, "neighbours_A": {"Mo": [2.57, 2.79, 2.89, 2.92, 2.93, 3.12, 3.14, 3.16, 3.19, 3.21]}, "next_atom_beyond_those_A": 3.38, "Voronoi_volume_A3": 20.1, "from_the_nearest_Mo_site_A": 0.2, "Bader_charge_e": 0.71}, "Mo_atom_farthest_off_a_site": {"height_A": 0.24, "neighbours_A": {"Mo": [2.45, 2.49, 2.5, 2.63, 2.77, 2.78, 2.8, 3.07], "Nb": [2.57]}, "next_atom_beyond_those_A": 3.24, "Voronoi_volume_A3": 14.9, "from_the_nearest_Mo_site_A": 2.02}, "Nb_to_that_A": 2.57, "host_atoms_well_off_their_sites": 2, "over_the_lowest_form_eV": {"r²SCAN": 3.82}}], "lowest_form_over_the_lowest_state_of_Nb_here_eV": {"r²SCAN": 1.67, "PBEsol": 1.64, "RPBE": 1.55}, "main_hops": [{"hop": 1, "between_forms": ["E", "B"], "atoms_that_move_A": [["Mo", 1.81], ["Nb", 1.47]], "Nb_at_the_top": {"height_A": 0.21, "neighbours_A": {"Mo": [2.36, 2.43, 2.5, 2.7, 2.87, 2.91]}, "next_atom_beyond_those_A": 3.08, "Voronoi_volume_A3": 16.6, "Bader_charge_e": 0.39}, "top_over_its_two_ends_eV": {"r²SCAN": [0.25, 0.89]}, "top_over_the_lowest_form_eV": {"r²SCAN": 1.0}}, {"hop": 2, "between_forms": ["C", "C"], "atoms_that_move_A": [["Mo", 2.52], ["Mo", 2.52]], "Mo_at_the_top": {"height_A": 0.45, "neighbours_A": {"Mo": [2.41, 2.43, 2.43, 2.49, 2.77, 2.78, 2.97, 2.97], "Nb": [2.71]}, "next_atom_beyond_those_A": 3.21, "Voronoi_volume_A3": 15.0, "Bader_charge_e": -0.28}, "top_over_its_two_ends_eV": {"r²SCAN": [1.19, 1.19]}, "top_over_the_lowest_form_eV": {"r²SCAN": 1.42}}, {"hop": 3, "between_forms": ["F", "D"], "atoms_that_move_A": [["Nb", 2.82], ["Mo", 2.41], ["Mo", 1.02], ["Mo", 0.91]], "Nb_at_the_top": {"height_A": 0.72, "neighbours_A": {"Mo": [2.65, 2.73, 2.73, 2.8, 2.85, 2.85, 2.97]}, "next_atom_beyond_those_A": 3.28, "Voronoi_volume_A3": 20.3, "Bader_charge_e": 0.68}, "top_over_its_two_ends_eV": {"r²SCAN": [0.31, 3.85]}, "top_over_the_lowest_form_eV": {"r²SCAN": 4.13}}], "lowest_route_along_[001]": {"hops_in_a_repeat": 5, "repeat_A": {"[001]": 3.15, "[1-50]": 0.0}, "highest_hop": 2, "migration_barrier_eV": {"r²SCAN": 1.42, "PBEsol": 1.36, "RPBE": 1.31}}, "lowest_route_along_[1-50]": {"hops_in_a_repeat": 9, "repeat_A": {"[001]": 1.57, "[1-50]": 8.03}, "highest_hop": 3, "migration_barrier_eV": {"r²SCAN": 4.13, "PBEsol": 4.09, "RPBE": 3.8}}}], "result": {"in the perfect crystal": {"carried_in_r²SCAN_by": "Nb in place of Mo, with one Mo vacancy", "activation_energy_eV": {"r²SCAN": 4.44, "PBEsol": 4.26, "RPBE": 3.98}}, "along [001]": {"carried_in_r²SCAN_by": "Nb in place of Mo, with one Mo vacancy", "activation_energy_eV": {"r²SCAN": 3.06, "PBEsol": 3.01, "RPBE": 2.83}}, "along [1-50]": {"carried_in_r²SCAN_by": "Nb in place of Mo, with one Mo vacancy", "activation_energy_eV": {"r²SCAN": 4.64, "PBEsol": 4.53, "RPBE": 4.22}}, "segregation_energy_eV_negative_if_bound": {"r²SCAN": -0.44, "PBEsol": -0.42, "RPBE": -0.4}, "easiest_top_over_the_lowest_state_in_the_perfect_crystal_eV": {"r²SCAN": 2.62, "PBEsol": 2.58, "RPBE": 2.43}, "easiest_direction_less_the_perfect_crystal_eV": {"r²SCAN": -1.38, "PBEsol": -1.25, "RPBE": -1.16}, "agreement": "The methods agree on the sign. In r²SCAN, PBEsol and RPBE the activation energy is lower along the boundary. They span 0.22 eV, or 16% of the largest.", "with_the_segregation_energy_counted": {"about": "That difference plus the segregation energy is the change in the activation energy of the flux of Nb, while it's dilute and in equilibrium with the perfect crystal. A strongly bound one soon fills its sites, and then gains less.", "easiest_direction_less_the_perfect_crystal_eV": {"r²SCAN": -1.83, "PBEsol": -1.68, "RPBE": -1.56}, "agreement": "The methods agree on the sign. In r²SCAN, PBEsol and RPBE that flux has a lower activation energy along the boundary. They span 0.27 eV, or 15% of the largest."}, "log10_rates": {"about": "The common logarithm of (kT/h) exp(−E/kT), per second, with that activation energy as E. The prefactor is assumed, and entropies and correlation are left out, so it may be off by a few powers of ten.", "at_100_C": {"easiest direction": {"r²SCAN": -28.4, "PBEsol": -27.8, "RPBE": -25.3, "spread": 3.1}, "perfect crystal": {"r²SCAN": -47.1, "PBEsol": -44.6, "RPBE": -40.9, "spread": 6.2}}, "at_400_C": {"easiest direction": {"r²SCAN": -9.8, "PBEsol": -9.4, "RPBE": -8.0, "spread": 1.8}, "perfect crystal": {"r²SCAN": -20.1, "PBEsol": -18.7, "RPBE": -16.7, "spread": 3.4}}}}, "structures": {"of": "Nb in place of Mo, with one Mo vacancy, at the boundary, relaxed in r²SCAN", "cell_A": [[4.7262, 8.0329, 0.0], [-4.7262, 8.0329, 0.0], [0.0, 0.0, 26.3832]], "boundary_at_z_A": 13.19, "symbols": "Mo Mo Mo Mo Mo Mo Mo Mo Mo Mo Mo Mo Mo Mo Mo Mo Mo Mo Mo Mo Mo Mo Mo Mo Mo Mo Mo Mo Mo Mo Mo Mo Mo Mo Mo Mo Mo Mo Mo Mo Mo Mo Mo Mo Mo Mo Mo Mo Mo Mo Mo Mo Mo Mo Mo Mo Mo Mo Mo Mo Mo Mo Mo Mo Mo Mo Mo Mo Mo Mo Mo Mo Mo Mo Mo Mo Mo Mo Mo Mo Mo Mo Mo Mo Mo Mo Mo Mo Mo Mo Mo Mo Mo Mo Mo Mo Mo Mo Mo Mo Mo Mo Mo Mo Mo Mo Mo Mo Mo Mo Mo Mo Mo Mo Mo Mo Mo Mo Mo Mo Mo Mo Mo Mo Nb", "lowest_form_A": [[0.0, 6.82, 0.0], [1.58, 1.94, 0.0], [0.0, 3.78, 1.27], [0.0, 0.58, 1.61], [0.0, 0.58, 24.78], [0.0, 3.78, 25.11], [-1.58, 14.86, 0.0], [0.0, 9.97, 0.0], [-1.58, 11.81, 1.27], [-1.58, 8.61, 1.61], [-1.58, 8.61, 24.78], [-1.58, 11.81, 25.11], [1.58, 14.86, 0.0], [3.15, 9.97, 0.0], [1.58, 11.81, 1.27], [1.58, 8.61, 1.61], [1.58, 8.61, 24.78], [1.58, 11.81, 25.11], [1.58, 5.63, 2.21], [1.58, 2.47, 2.98], [0.0, 7.42, 3.46], [-0.0, 4.36, 4.19], [0.0, 1.24, 4.76], [1.58, 6.2, 5.36], [1.58, 3.1, 6.01], [1.57, 0.02, 6.63], [-0.0, 4.96, 7.22], [-0.0, 1.88, 7.88], [1.58, 6.83, 8.48], [1.59, 3.71, 9.04], [1.58, 0.67, 9.78], [-0.01, 5.6, 10.22], [-0.02, 2.44, 10.98], [1.58, 7.47, 11.59], [1.58, 4.27, 11.92], [0.0, 6.06, 13.19], [1.57, 4.23, 14.45], [1.59, 7.41, 14.78], [-0.0, 2.37, 15.4], [0.0, 5.55, 16.16], [1.58, 0.58, 16.61], [1.58, 3.66, 17.34], [1.58, 6.78, 17.9], [0.0, 1.82, 18.5], [0.0, 4.92, 19.16], [1.58, -0.02, 19.76], [1.58, 3.06, 20.37], [1.58, 6.16, 21.03], [0.0, 1.21, 21.63], [0.0, 4.33, 22.2], [0.0, 7.4, 22.92], [1.58, 2.45, 23.4], [1.58, 5.63, 24.17], [0.0, 13.66, 2.21], [0.0, 10.5, 2.99], [-1.58, 15.45, 3.47], [-1.57, 12.39, 4.19], [-1.57, 9.27, 4.76], [-0.0, 14.23, 5.35], [-0.0, 11.14, 6.04], [-0.0, 8.05, 6.61], [-1.57, 13.0, 7.23], [-1.57, 9.9, 7.89], [-0.0, 14.86, 8.47], [-0.0, 11.75, 9.14], [-0.0, 8.7, 9.78], [-1.56, 13.63, 10.25], [-1.51, 10.52, 11.06], [-0.01, 15.5, 11.56], [0.01, 9.16, 13.15], [-1.54, 14.09, 13.15], [0.0, 12.13, 14.07], [-0.0, 15.42, 14.78], [-1.54, 10.43, 15.36], [-1.54, 13.55, 16.1], [0.01, 8.63, 16.62], [0.0, 11.69, 17.24], [0.0, 14.8, 17.9], [-1.57, 9.86, 18.5], [-1.57, 12.96, 19.14], [0.0, 8.01, 19.77], [0.0, 11.1, 20.35], [0.0, 14.19, 21.03], [-1.57, 9.24, 21.63], [-1.57, 12.37, 22.19], [-1.57, 15.44, 22.91], [0.0, 10.49, 23.39], [0.0, 13.66, 24.17], [3.15, 13.66, 2.21], [3.15, 10.5, 2.98], [1.58, 15.45, 3.47], [1.57, 12.39, 4.19], [1.57, 9.27, 4.76], [3.15, 14.23, 5.36], [3.15, 11.13, 6.01], [3.15, 8.05, 6.63], [1.57, 13.0, 7.23], [1.57, 9.9, 7.9], [3.14, 14.86, 8.48], [3.14, 11.74, 9.05], [3.14, 8.7, 9.77], [1.55, 13.62, 10.25], [1.52, 10.5, 11.08], [3.16, 15.49, 11.58], [3.12, 12.3, 11.93], [3.14, 9.23, 13.2], [1.55, 14.11, 13.16], [3.18, 12.26, 14.44], [3.16, 15.44, 14.79], [1.57, 10.42, 15.32], [1.56, 13.54, 16.09], [3.15, 8.61, 16.62], [3.15, 11.69, 17.33], [3.15, 14.81, 17.91], [1.58, 9.86, 18.49], [1.58, 12.96, 19.14], [3.16, 8.01, 19.76], [3.15, 11.1, 20.37], [3.15, 14.2, 21.03], [1.58, 9.24, 21.62], [1.58, 12.37, 22.19], [1.58, 15.44, 22.91], [3.15, 10.49, 23.4], [3.15, 13.66, 24.17], [1.58, 1.26, 13.19]], "top_of_the_easiest_route_A": [[0.0, 6.82, 0.0], [1.58, 1.94, 0.0], [0.0, 3.78, 1.27], [0.0, 0.58, 1.61], [0.0, 0.58, 24.78], [0.0, 3.78, 25.11], [-1.58, 14.86, 0.0], [0.0, 9.97, 0.0], [-1.58, 11.81, 1.27], [-1.58, 8.61, 1.61], [-1.58, 8.61, 24.78], [-1.58, 11.81, 25.11], [1.58, 14.86, 0.0], [3.15, 9.97, 0.0], [1.58, 11.81, 1.27], [1.58, 8.61, 1.61], [1.58, 8.61, 24.78], [1.58, 11.81, 25.11], [1.58, 5.62, 2.2], [1.58, 2.45, 2.98], [0.0, 7.4, 3.46], [0.01, 4.33, 4.18], [0.01, 1.2, 4.75], [1.58, 6.15, 5.34], [1.58, 3.06, 6.01], [1.59, -0.03, 6.6], [0.01, 4.91, 7.22], [0.02, 1.81, 7.87], [1.59, 6.76, 8.47], [1.59, 3.64, 9.08], [1.59, 0.57, 9.75], [0.01, 5.5, 10.26], [0.01, 2.34, 11.02], [1.59, 7.38, 11.62], [1.61, 1.12, 13.08], [0.0, 6.05, 13.26], [1.57, 7.46, 14.81], [1.24, 3.84, 14.67], [-0.02, 5.67, 16.22], [1.53, 0.71, 16.6], [1.57, 3.74, 17.35], [1.58, 6.86, 17.92], [-0.01, 1.89, 18.51], [-0.01, 4.98, 19.18], [1.56, 0.03, 19.77], [1.57, 3.11, 20.39], [1.57, 6.2, 21.04], [-0.0, 1.25, 21.63], [-0.01, 4.36, 22.2], [-0.0, 7.42, 22.92], [1.57, 2.47, 23.4], [1.57, 5.64, 24.18], [0.0, 13.66, 2.21], [0.0, 10.48, 2.98], [-1.57, 15.43, 3.46], [-1.57, 12.36, 4.18], [-1.57, 9.23, 4.75], [0.01, 14.19, 5.34], [0.01, 11.09, 6.0], [0.01, 8.0, 6.61], [-1.57, 12.94, 7.22], [-1.56, 9.84, 7.87], [0.01, 14.79, 8.47], [0.02, 11.68, 9.03], [0.02, 8.6, 9.75], [-1.56, 13.56, 10.25], [-1.53, 10.37, 10.98], [0.02, 15.42, 11.58], [0.04, 12.25, 11.92], [0.02, 9.2, 13.14], [-1.59, 14.08, 13.26], [-0.04, 12.26, 14.44], [-0.01, 15.57, 14.78], [-1.55, 10.4, 15.38], [-1.61, 13.61, 16.14], [-0.01, 8.7, 16.65], [-0.02, 11.76, 17.36], [-0.01, 14.89, 17.9], [-1.59, 9.92, 18.51], [-1.58, 13.02, 19.17], [-0.01, 8.06, 19.78], [-0.01, 11.14, 20.38], [-0.01, 14.24, 21.04], [-1.58, 9.28, 21.63], [-1.58, 12.4, 22.2], [-1.58, 15.46, 22.92], [-0.0, 10.5, 23.4], [-0.0, 13.67, 24.18], [3.15, 13.66, 2.2], [3.16, 10.48, 2.98], [1.58, 15.43, 3.46], [1.58, 12.36, 4.18], [1.58, 9.23, 4.75], [3.16, 14.19, 5.35], [3.16, 11.09, 6.01], [3.16, 8.0, 6.61], [1.59, 12.94, 7.22], [1.59, 9.84, 7.87], [3.17, 14.79, 8.48], [3.17, 11.67, 9.06], [3.17, 8.61, 9.76], [1.6, 13.56, 10.24], [1.6, 10.38, 11.01], [3.17, 15.42, 11.61], [3.15, 12.24, 12.03], [3.16, 9.22, 13.12], [1.58, 14.06, 13.23], [3.24, 12.14, 14.55], [3.13, 15.48, 14.8], [1.55, 10.43, 15.4], [1.55, 13.63, 16.15], [3.17, 8.72, 16.61], [3.14, 11.77, 17.34], [3.12, 14.9, 17.92], [1.58, 9.93, 18.5], [1.56, 13.01, 19.16], [3.15, 8.06, 19.77], [3.14, 11.15, 20.39], [3.14, 14.24, 21.03], [1.57, 9.28, 21.63], [1.57, 12.4, 22.2], [1.57, 15.46, 22.92], [3.15, 10.51, 23.4], [3.15, 13.67, 24.18], [1.63, 4.15, 12.13]]}, "notes_on_the_results": {"doubts": ["For Nb as an interstitial, or on a site beside an interstitial Mo atom, at the boundary: its highest hop along [1-50] moves 4 atoms at once, by 7.2 Å in all, in a cell only 9.3 Å wide, so its barrier may depend on that width."]}, "run_times": ["search for forms and paths on the learned potential PET-MAD, 35 runs (125 to 129 atoms): 2 to 3,672 s each on 8 vCPUs (AMD EPYC, AMD EPYC 9755, Intel Xeon).", "search for forms and paths on the learned potential PET-MAD, 3 runs (125 to 127 atoms): 32 to 3,953 s each on 16 vCPUs (AMD EPYC, AMD EPYC 9755).", "force constants on the learned potential PET-MAD, from which DFT's optimiser starts, 24 runs (125 to 127 atoms): 27 to 226 s each on 8 vCPUs (AMD EPYC, AMD EPYC 9755, Intel Xeon).", "r²SCAN relaxations of forms, paths and saddles in the DFT code, 34 runs (125 to 127 atoms): 11 to 211 s each on one H100.", "r²SCAN single point, with a search for lower electronic states, in the DFT code, 33 runs (125 to 128 atoms): 33 to 61 s each on one H100.", "PBEsol stresses of the perfect crystal, for its lattice, in the DFT code (1 atoms): 5 s on 16 vCPUs (AMD EPYC).", "PBEsol single point, with a search for lower electronic states, in the DFT code, 13 runs (125 to 128 atoms): 21 to 35 s each on one H100.", "RPBE stresses of the perfect crystal, for its lattice, in the DFT code (1 atoms): 4 s on 16 vCPUs (AMD EPYC).", "RPBE single point, with a search for lower electronic states, in the DFT code, 13 runs (125 to 128 atoms): 16 to 28 s each on one H100.", "r²SCAN single point, with a search for lower electronic states, in the DFT code (126 atoms): 46 s on one H200.", "PBEsol single point, with a search for lower electronic states, in the DFT code (126 atoms): 20 s on one H200.", "RPBE single point, with a search for lower electronic states, in the DFT code (126 atoms): 19 s on one H200.", "r²SCAN relaxations of forms, paths and saddles in the DFT code, 10 runs (127 to 128 atoms): 227 to 2,039 s each on 8 vCPUs (AMD EPYC, AMD EPYC 9755, Intel Xeon, Intel Xeon 6975P-C).", "r²SCAN single point, with a search for lower electronic states, in the DFT code (128 atoms): 265 s on 16 vCPUs (AMD EPYC).", "PBEsol single point, with a search for lower electronic states, in the DFT code (128 atoms): 143 s on 16 vCPUs (AMD EPYC).", "RPBE single point, with a search for lower electronic states, in the DFT code (128 atoms): 108 s on 16 vCPUs (AMD EPYC)."]}